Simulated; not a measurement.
{"formula": "Y4GeS3", "space_group": "R-3m", "property": "Bader charges", "method": {"name": "r²SCAN, with Bader's analysis of the density", "program": "our DFT code", "known_error": "In our tests on over 100 crystals, our DFT code's and VASP's mean charges of an element differed by 0.01 e in the median, and by about 0.3 e at most, in perchlorates, where our DFT code's match a calculation with all the electrons."}, "notes": ["Sites are numbered by element in the order of the structure's list, and are given only where an element's atoms differ by 0.05 e or more.", "A Bader charge is not an oxidation state: in a salt it's usually smaller, and in an alloy it also counts how the atoms share the space.", "Our own script averages the atoms' charges, and gives any maximum of the density on a bond between two like atoms of a non-metal or metalloid to those atoms.", "Electrons between the atoms, as in an electride, count as an atom's unless the density has a maximum there."], "values": {"mean_charges_e": {"Y": 1.75, "Ge": -2.04, "S": -1.65}, "charges_of_unlike_sites_e": {"S1": -1.77, "S2": -1.6}, "mean_basin_volumes_Å3": {"Y": 15.6, "Ge": 32.4, "S": 28.1}}, "structure": {"cell": {"a": 3.993, "c": 38.906}, "sites": [["Y", "6c", 0, 0, 0.1275], ["Y", "6c", 0, 0, 0.3751], ["Ge", "3a", 0, 0, 0], ["S", "3b", 0, 0, 0.5], ["S", "6c", 0, 0, 0.2472]], "relaxed_in": "r²SCAN", "starting_structure": "a calculated one from the Materials Project"}, "ground_state": {"method": "r²SCAN", "program": "our DFT code", "energy_above_hull_meV_per_atom": 61, "magnetic_order": "none"}, "notes_on_the_results": {"notes": ["The remaining notes are on the crystal's structure and ground state.", "The crystal lies 61 meV per atom above another structure of this formula, one built by analogy with a form of Ce₄GeS₃, in space group I4/mmm."]}, "run_times": {"this_property": ["Our DFT code, r²SCAN single point with Bader charges (8 atoms, 675 k-points): 16 s on 4 vCPUs (Intel Xeon)."]}}